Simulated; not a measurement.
{"formula": "PtS", "space_group": "P4_2/m", "property": "surface energy and band edges", "of": {"face": "(1 0 1)", "termination": "Pt, with 2 S at 0.23 Å beneath it as cut"}, "method": {"name": "r²SCAN on a slab, with HSE06 for the band edges that are marked so", "program": "dft", "known_error": "In our tests on ten faces, ionisation energies were on average 0.4 eV off in HSE06 and 0.8 in r²SCAN, and up to 1.1 and 1.7 too low (MgO), and seven faces' affinities 0.3 and 0.4 eV off on average, and up to 0.9 and 1.2; the surface energy is untested."}, "notes": ["The cut breaks 10.1 Pt–S (2.34 to 2.35 Å) bonds per nm², for the two new faces together.", "The slab is bare and stoichiometric. A learned potential (PET-OMat) chose its cut and starting positions, from which r²SCAN relaxed it, with its middle held. A reconstruction may have been missed.", "The values leave out spin–orbit coupling.", "The remaining notes are on the crystal's structure and ground state.", "A real form can lie above another if it is made at high pressure or temperature. DFT can also misrank two forms, as r²SCAN puts rutile above anatase, and hcp Co above bcc."], "caution": "The crystal's structure or ground state is in some doubt; see the notes after the results.", "structure": {"cell": {"a": 6.449, "c": 6.618}, "sites": [["Pt", "2c", 0, 0.5, 0], ["Pt", "2e", 0, 0, 0.25], ["Pt", "4j", 0.4709, 0.2557, 0], ["S", "8k", 0.1936, 0.3073, 0.227]], "relaxed_in": "r²SCAN", "starting_structure": "a calculated one from the Materials Project", "slab": {"atoms": 80, "thickness_A": 23.1, "surface_cell": {"a": 6.45, "b": 9.24, "gamma": 90.0}}}, "values": {"surface_energy_J_per_m2": 1.14, "ionisation_energy_eV": 5.51, "electron_affinity_eV": 5.04, "ionisation_energy_hse06_eV": 5.91, "electron_affinity_hse06_eV": 4.65, "gap_at_face_eV": 0.46, "tensile_surface_stress_averaged_over_directions_N_per_m": -0.1, "outer_atoms_move_out_from_slab_middle_A": {"Pt": -0.29}}, "ground_state": {"method": "r²SCAN", "program": "dft", "energy_above_hull_meV_per_atom": 36, "magnetic_order": "none"}, "notes_on_the_results": {"notes": ["The remaining notes are on the crystal's structure and ground state.", "The crystal lies 36 meV per atom above another structure of this formula, a measured one (COD 1011334) in space group P4_2/mmc.", "In r²SCAN, a gap as narrow as this crystal's is often half the real one, or less."]}, "run_times": {"this_property": ["The learned potential PET-OMat, first guess at the structure, which DFT may not use (16 atoms): 12 s on 4 vCPUs (Intel Xeon).", "The learned potential PET-OMat, screening and relaxations of candidate slabs, 5 runs: from 87 s (at most 128 atoms, 1 face) to 12 min (at most 128 atoms, 13 faces) on 16 vCPUs, summing to 21 min.", "r²SCAN relaxation in a fixed cell, 13 runs (cell with vacuum): from 2.9 min (32 atoms, 16 k-points, 5 steps) to 68 min (96 atoms, 18 k-points, 5 steps) on 16 vCPUs (AMD EPYC), summing to 4.1 h.", "r²SCAN single point, 27 runs: from 16 s (16 atoms, 810 k-points) to 17 min (96 atoms, 45 k-points, cell with vacuum) on 16 vCPUs, summing to 2.0 h.", "r²SCAN single point, 3 runs (16 atoms): from 15 s (150 k-points) to 26 s (160 k-points) on 4 vCPUs (AMD EPYC), summing to 62 s.", "r²SCAN single point, 3 runs (96 atoms, 45 k-points, cell with vacuum): 15 to 16 min each on 32 vCPUs (AMD EPYC), summing to 46 min.", "r²SCAN single point with band energies, 2 runs (cell with vacuum): 7.7 min (80 atoms, 20 k-points, bands at 17 k-points) and 24 min (96 atoms, 16 k-points, bands at 14 k-points) on 16 vCPUs (AMD EPYC).", "r²SCAN single point with band energies, 2 runs (16 atoms, bands at 1 k-point): 9 s (54 k-points) and 14 s (5×5×5 k-mesh) on 4 vCPUs (AMD EPYC).", "HSE06 single point with band energies (16 atoms, 54 k-points, bands at 5 k-points): 78 s on 16 vCPUs (AMD EPYC).", "HSE06 single point, 2 runs (cell with vacuum): 31 min (32 atoms, 16 k-points) and 99 min (48 atoms, 6 k-points) on 16 vCPUs (AMD EPYC).", "HSE06 single point, 3 runs (64 atoms, cell with vacuum): from 39 min (4 k-points) to 68 min (8 k-points) on 32 vCPUs (AMD EPYC), summing to 2.8 h.", "Together these used 262 vCPU-hours.", "These runs were for 6 cuts of its faces together."]}}